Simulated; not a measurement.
{"formula": "SrCoSi2", "space_group": "Cmcm", "property": "orbital make-up of the electronic states", "method": {"name": "r²SCAN, with Löwdin's projections of the states", "program": "our DFT code", "known_error": "In our tests on 61 crystals, our DFT code and VASP agreed within 0.05 eV on a centre and 1 point on a share nine times in ten, but another choice of orbitals often changes a share by 10 to 60% of itself, and typically moves a centre by 0.1 eV, or by 0.3 for an early metal's d and 0.7 for a metal's p."}, "notes": ["Our DFT code projects the states on free atoms' orbitals, made orthogonal by Löwdin's method, and our own script averages over energy, so counts and shares are approximate.", "A shell's centre is the mean energy of the middle 80% of its filled states, over all its element's atoms, and its marks are the means around their 10% and 90% points. Its count includes its share of the bonds, so a formally empty shell has one too.", "Energies are from the Fermi level, and states are counted down to −12 eV, or −17 for Si 3p. A shell may have gaps between its marks, so its centre is a mean and needn't be a level. Weight in a distant band can pull a mark far out, and the centre too.", "Densities of states are of both spins, and are converged to about 5%, except beside narrow peaks and in dips. Those at the Fermi level are averaged over about 0.1 eV, so beside a steep edge they take in its tail.", "The rest of the states lies in shells that aren't named, such as most elements' outer s, or in no orbital, as between the atoms. Most metals' empty p shells aren't projected on, so their neighbours' counts and shares take in part of that weight.", "The empty d shell of Sr is projected on for the shares, and not for the counts.", "The d shell of Sr is wide enough to take in part of the neighbours' states, so its weight at the Fermi level can be too high.", "The remaining notes are on the crystal's structure and ground state.", "r²SCAN puts the magnetic metals Cr, Fe and Co too low in energy beside many of their compounds, so one that has been made can seem unstable, most of all where that element is among its competing phases."], "caution": "The crystal's structure or ground state is in some doubt; see the notes after the results.", "structure": {"cell": {"a": 3.821, "b": 11.579, "c": 6.555}, "sites": [["Sr", "4c", 0, 0.0513, 0.25], ["Co", "4c", 0, 0.7822, 0.25], ["Si", "8f", 0, 0.3161, 0.0594]], "relaxed_in": "r²SCAN", "starting_structure": "a guess, made by putting other elements into a known structure and scaling its cell"}, "values": {"filled_shells": {"Co 3d": {"electrons_per_atom": 8.1, "centre_eV": -1.9, "lower_mark_eV": -4.0, "upper_mark_eV": -0.8}, "Si 3p": {"electrons_per_atom": 3.1, "centre_eV": -3.59, "lower_mark_eV": -7.8, "upper_mark_eV": -0.8}}, "states_at_the_fermi_level_per_eV_per_atom": 0.42, "mean_states_per_eV_per_atom_in_ranges_from_the_fermi_level": {"−1.5 to 0 eV": 0.8, "−0.3 to 0 eV": 0.48, "0 to 0.3 eV": 0.43, "0 to 1.5 eV": 0.34}, "shares_at_the_fermi_level_percent": {"Co 3d": 43, "Si 3p": 30, "Sr 4d": 17, "the rest": 9}, "states_at_the_fermi_level_per_eV_per_atom_of_its_element": {"Sr 4d": 0.3, "Co 3d": 0.73, "Si 3p": 0.25}}, "ground_state": {"method": "r²SCAN", "program": "our DFT code", "energy_above_hull_meV_per_atom": 44, "magnetic_order": "none"}, "notes_on_the_results": {"notes": ["Within 1.5 eV of the Fermi level the density of states, per eV and atom and averaged over about 0.1 eV, is highest (1.50) at −1.45 eV. It stays above half of that from −2.43 to −1.02 eV, which reaches beyond those 1.5 eV. Within 1.5 eV of the Fermi level it is lowest (0.25) at +0.90 eV.", "The remaining notes are on the crystal's structure and ground state.", "The crystal's relaxation moved far from the starting structure."]}, "run_times": {"this_property": ["Our DFT code, r²SCAN single point with density of states, 2 runs (8 atoms, 600 k-points, 3,240-point k-mesh for the density of states): 24 to 26 s each on 16 vCPUs (AMD EPYC).", "Of these, the runs added for the analysis of the shells (methods run: r²SCAN) used 6.4 vCPU-minutes.", "Of these, the runs added for the analysis of the Fermi level (methods run: r²SCAN) used 6.9 vCPU-minutes.", "A calculation may also rest on runs that weren't added for it."]}}